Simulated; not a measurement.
{"formula": "SrLa2Ag6", "space_group": "P6/mmm", "property": "Bader charges", "method": {"name": "r²SCAN, with Bader's analysis of the density", "program": "our DFT code", "known_error": "In our tests on over 100 crystals, our DFT code's and VASP's mean charges of an element differed by 0.01 e in the median, and by about 0.3 e at most, in perchlorates, where our DFT code's match a calculation with all the electrons."}, "notes": ["A Bader charge is not an oxidation state: in a salt it's usually smaller, and in an alloy it also counts how the atoms share the space.", "Our own script averages the atoms' charges, and gives any maximum of the density on a bond between two like atoms of a non-metal or metalloid to those atoms.", "Electrons between the atoms, as in an electride, count as an atom's unless the density has a maximum there."], "values": {"mean_charges_e": {"Sr": 1.37, "La": 1.49, "Ag": -0.73}, "mean_basin_volumes_Å3": {"Sr": 19.8, "La": 24.1, "Ag": 26.6}}, "structure": {"cell": {"a": 8.297, "c": 3.816}, "sites": [["Sr", "1a", 0, 0, 0], ["La", "2c", "1/3", "2/3", 0], ["Ag", "6k", 0.3342, 0, 0.5]], "relaxed_in": "r²SCAN", "starting_structure": "a calculated one from the Alexandria database"}, "ground_state": {"method": "r²SCAN", "program": "our DFT code", "energy_above_hull_meV_per_atom": 22, "magnetic_order": "none"}, "run_times": {"this_property": ["Our DFT code, r²SCAN single point with Bader charges (9 atoms, 468 k-points): 27 s on 4 vCPUs (AMD EPYC)."]}}